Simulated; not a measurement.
{"formula": "SF6", "space_group": "C2/m", "property": "refractive index and optical absorption", "method": {"name": "r²SCAN+rVV10 by independent particles, moved to HSE06's gap, without excitons, local fields, phonons or spin–orbit coupling", "program": "dft", "known_error": "In our tests on three crystals of molecules or rare-gas atoms the refractive index was 6 to 9% too high, partly because their relaxed cells are denser than the measured ones."}, "notes": ["The onsets rest on HSE06's gap, which is too narrow in such crystals, and leave out excitons, which lower a real edge and so take back much of that error, or reverse it. In our two tests, that gap lay 0.3 and 0.4 eV above the measured edge of absorption.", "The remaining notes are on the crystal's structure and ground state.", "In a crystal of molecules, the gap in r²SCAN+rVV10 was typically 35 to 45% narrower than by G₀W₀ in our tests."], "values": {"refractive_index_at_long_wavelengths": 1.4, "electronic_permittivity": 1.95, "refractive_index_at_589_nm": 1.4, "birefringence_at_long_wavelengths": 0.0, "birefringence_at_589_nm": 0.0, "abbe_number": 140, "onset_of_direct_absorption_at_1_per_μm_eV": 9.71, "onset_above_band_gap_eV": 0.51, "onset_of_direct_absorption_at_10_per_μm_eV": 10.31, "direct_absorption_at_589_nm_per_μm": 0, "efficiency_of_an_ideal_solar_cell_0.5_μm_thick_by_direct_absorption_percent": 0.0}, "structure": {"cell": {"a": 13.445, "b": 7.991, "c": 4.643, "beta": 95.78}, "sites": [["S", "2a", 0, 0, 0], ["S", "4i", 0.3319, 0, 0.42], ["F", "4i", 0.0705, 0, 0.2917], ["F", "4i", 0.2533, 0, 0.6493], ["F", "4i", 0.4104, 0, 0.1906], ["F", "8j", 0.0666, 0.1393, 0.876], ["F", "8j", 0.1063, 0.3607, 0.4019], ["F", "8j", 0.23, 0.3607, 0.7584]], "relaxed_in": "r²SCAN+rVV10", "starting_structure": "a measured one from the Crystallography Open Database"}, "ground_state": {"method": "r²SCAN+rVV10", "program": "dft", "energy_above_hull_meV_per_atom": 0, "magnetic_order": "none"}, "notes_on_the_results": {"notes": ["Every transition is moved up by 1.80 eV, which makes the least direct gap 9.24 eV, as in HSE06. The band gap in HSE06 is 9.20 eV, and without phonons nothing is absorbed between the two.", "The transition across r²SCAN+rVV10's least direct gap, at Γ, is forbidden or nearly so: its Kane energy 2|p|²/m is under 0.01 eV. The first transition at that point whose mean Kane energy is 1 eV or more lies 0.86 eV higher.", "Direct absorption that is under 1 per μm, but can still matter in a thick piece, begins at the least direct gap of 9.24 eV.", "Some polarisation reaches 1 per μm at 9.68 eV, and at 9.78 eV all of them do, a spread of 0.10 eV.", "Up to 16 eV, the mean ε₂, smoothed, has peaks of 1.3 at 11.1 eV and 1.4 at 14.9 eV.", "The remaining notes are on the crystal's structure and ground state.", "Its volume ends 7% smaller than in the measured structure from which it began. The calculation leaves out thermal and zero-point expansion."]}, "run_times": {"this_property": ["HSE06 single point with band energies (21 atoms, 36 k-points, bands at 1 k-point): 41 s on 16 vCPUs (AMD EPYC).", "r²SCAN+rVV10 single point with independent-particle optics, 2 runs (21 atoms, 72 k-points): 19 s (1 k-point for the optics, 44 empty bands) and 4.3 min (65 empty bands) on 16 vCPUs (AMD EPYC).", "Together these used 86 vCPU-minutes."]}}